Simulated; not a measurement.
{"formula": "MoN", "space_group": "Pm-3m", "property": "plasma frequency and Fermi velocity", "method": {"name": "r²SCAN", "program": "The DFT code and BoltzTraP2 26.3.1", "known_error": "In our tests on 28 metals, its plasma frequencies missed the measured ones by 13% in the median and were mostly too high, most of all in the magnets Fe and FeSn, at 1.7 and 2.6 times the measured."}, "notes": ["BoltzTraP2 interpolated the bands from 280 irreducible k-points. The sums over the Fermi surface are at 300 K, without spin–orbit coupling. The plasma frequency is Drude's, unscreened. All electrons are taken to have one mean free path λ, which isn't calculated. Correlations that make electrons heavier are left out."], "caution": "The crystal's structure or ground state is in some doubt; see the notes after the results.", "values": {"plasma_frequency_eV": 5.29, "rms_fermi_velocity_1e5_m_per_s": 5.66, "resistivity_times_mean_free_path_1e-16_ohm_m2": 10.2}, "structure": {"cell": {"a": 4.094}, "sites": [["Mo", "3c", 0, 0.5, 0.5], ["N", "3d", 0.5, 0, 0]], "relaxed_in": "r²SCAN", "starting_structure": "a calculated one from the Alexandria database"}, "ground_state": {"method": "r²SCAN", "program": "dft", "energy_above_hull_meV_per_atom": 102, "magnetic_order": "none"}, "notes_on_the_results": {"notes": ["On their own k-mesh, these sums have 0.38 states per eV and atom at the Fermi level.", "The remaining notes are on the crystal's structure and ground state.", "Another structure of this formula, a measured one (COD 1532798) in space group P6_3mc, lies 69 meV per atom below the crystal."]}, "run_times": {"this_property": ["r²SCAN single point with band energies, 5 runs (6 atoms, 686 k-points): from 6 s (bands at 56 k-points) to 11 s (bands at 320 k-points) on 4 vCPUs (AMD EPYC), summing to 42 s.", "BoltzTraP2, band interpolation and Boltzmann transport, 3 runs (6 atoms, 4 bands): from 5 s (280 irreducible k-points) to 6 s (140 irreducible k-points) on 4 vCPUs (AMD EPYC), summing to 17 s.", "Together these used 3.9 vCPU-minutes."]}}